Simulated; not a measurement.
{"formula": "Sc2Zr2Ag", "space_group": "I4/mmm", "property": "Bader charges", "method": {"name": "r²SCAN, with Bader's analysis of the density", "program": "our DFT code", "known_error": "In our tests on over 100 crystals, our DFT code's and VASP's mean charges of an element differed by 0.01 e in the median, and by about 0.3 e at most, in perchlorates, where our DFT code's match a calculation with all the electrons."}, "notes": ["A Bader charge is not an oxidation state: in a salt it's usually smaller, and in an alloy it also counts how the atoms share the space.", "Our own script averages the atoms' charges, and gives any maximum of the density on a bond between two like atoms of a non-metal or metalloid to those atoms.", "Electrons between the atoms, as in an electride, count as an atom's unless the density has a maximum there."], "caution": "The crystal's structure or ground state is in some doubt; see the notes after the results.", "structure": {"cell": {"a": 3.216, "c": 21.378}, "sites": [["Sc", "4e", 0, 0, 0.4094], ["Zr", "4e", 0, 0, 0.1968], ["Ag", "2a", 0, 0, 0]], "relaxed_in": "r²SCAN", "starting_structure": "a calculated one from the Alexandria database"}, "values": {"mean_charges_e": {"Sc": 1.23, "Zr": -0.51, "Ag": -1.42}, "mean_basin_volumes_Å3": {"Sc": 13.8, "Zr": 27.6, "Ag": 27.6}, "electrons_outside_the_atoms_per_formula_unit": 0.02}, "ground_state": {"method": "r²SCAN", "program": "our DFT code", "energy_above_hull_meV_per_atom": 48, "magnetic_order": "none", "kind_of_order_is_decided_in_this_method": false}, "notes_on_the_results": {"notes": ["The density has maxima away from the nuclei, whose 0.02 electrons per formula unit belong to no atom.", "The remaining notes are on the crystal's structure and ground state.", "The magnetic order is undecided, since the lowest states are too close to rank with confidence."]}, "run_times": {"this_property": ["Our DFT code, r²SCAN single point with Bader charges (5 atoms, 1,125 k-points): 18 s on 4 vCPUs (AMD EPYC)."]}}